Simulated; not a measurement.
{"material": "amorphous SiO₂/largely crystalline HfO₂ with an oxide layer of 75% Ba and 25% Nb", "family": "dipole layers between amorphous silica and largely crystalline hafnia", "design": {"dopant": "Nb", "codopant": "Ba", "share": 75}, "added_cations_1e14_per_cm2": {"Ba": 5.44, "Nb": 1.81}, "method": "Learned potentials made this structure. NEP89 quenched the two films, and PET-MAD relaxed them, and then, with every mass set to 25 u, melted the middle of the stack at 5000 K, held it at 3200 K for 4.5 ps, cooled it to 1400 K in 9 ps and then to 100 K, and relaxed it. r²SCAN at 500 eV (PAW, Γ point, dipole correction) then relaxed it for up to 12 steps, towards 0.12 eV/Å. Atoms tagged 0 stayed where the potentials put them, and those tagged 2 moved as one body. The undoped stacks' and crystalline oxides' values were calculated beforehand in the DFT code, with the same PAW files. A threshold shift is the vacuum step of a blank, which is the same stack with a layer of HfO₂, less this stack's.", "check_against_measurements": "This method missed its check: for six elements, differences between mean shifts were 0.32 V off, where 0.25 was allowed and predicting no change gives 0.44. That supports a large change's direction, and not its size. The other quantities are unchecked. No measured shift was compared for Ba. No measured shift was compared for Nb.", "limits": "There is no silicon channel, gate metal or fixed charge, and the layer was put at the interface by hand. The potentials have no explicit long-range electrostatics. PET-MAD's energies favour large dipoles more than r²SCAN's do, so it probably exaggerates differences between layers. The slab's free faces can set its gap. The melt's height is fixed by an assumed volume for each oxide, which the added thickness mostly repeats.", "note": "This is one small glass. Its step scatters from glass to glass by 0.6 to 1.2 V, depending on the layer, so only the mean of many is a prediction. A state's shares are as the DFT code divides it among the atoms, and another division would give other shares.", "zero_of_the_shifts": "The blank only adds HfO₂ to HfO₂, which should shift nothing, yet its vacuum step lies 0.26 ± 0.05 V from that of the stack with no layer, for an unknown cause. So the zero of these shifts is unsure by about that much, and those from the blank were mostly more negative than the measured ones.", "threshold_shift_of_all_cells_V": {"mean": -1.18, "standard_error": 0.075, "cells": 127, "mean_from_the_stack_with_no_layer": -0.92}, "r2SCAN": {"vacuum_step_hafnia_less_silica_eV": -0.091, "slab_gap_eV": 3.609, "highest_filled_state_shares": {"Si": 0.0, "O": 0.95, "Hf": 0.05, "Ba": 0.0, "Nb": 0.0}, "lowest_empty_state_shares": {"Si": 0.01, "O": 0.37, "Hf": 0.02, "Ba": 0.03, "Nb": 0.58}, "threshold_shift_V": -1.692, "largest_force_left_eV_per_angstrom": 0.114, "dopants": {"Ba": {"effective_coordination_number": 5.53, "oxygen_bond_angstrom": 2.687, "share_of_its_oxygens_on_Si": 0.59, "share_of_its_oxygens_on_Hf": 0.37}, "Nb": {"effective_coordination_number": 4.27, "oxygen_bond_angstrom": 1.895, "share_of_its_oxygens_on_Si": 0.3, "share_of_its_oxygens_on_Hf": 0.5}}, "Si_O_Si_bridges": 43, "oxygens_on_one_Si": 10, "O_O_bonds": 0}, "structure_from_the_learned_potentials": {"cell_angstrom": [10.5, 10.5, 30.0], "elements": "Si Si Si O O Si O Si O O O O O Si O Si O Si O O O Si O O Si O O O O O Si Si Si O Si Si O Si O O O O Si O Si O O O O O Si Si O O O Si Si O O O Si O O Si O O O O O O O O O O Hf O Hf Hf Hf O O Hf O O O O O O Hf Hf O Hf Hf O O Hf Hf O O Hf Hf Hf O O O Hf O Hf O Hf Hf O O O O O Hf O O Hf O O O O O O O O O O Hf O O O O O Hf O O Hf O O O Hf Ba Ba Ba O Nb O O Nb O O O O O Ba O O O Ba Ba", "tags": "0111111110000101010111011111001000110011111001111100000000010000100101112111222211211221122121221212212121112212111211221111212112112221212222211111111111111111111", "positions_angstrom": [[6.223, 4.49, 6.662], [6.211, 4.204, 9.781], [8.595, 2.447, 10.72], [3.075, 0.737, 13.071], [10.168, 9.178, 11.211], [1.509, 5.681, 10.923], [0.847, 5.133, 9.512], [9.062, 8.234, 11.97], [9.762, 7.3, 13.0], [4.187, 0.811, 6.011], [7.568, 8.087, 6.113], [6.368, 3.982, 8.19], [7.666, 4.291, 5.914], [6.407, 9.38, 12.074], [9.73, 7.758, 7.594], [2.99, 0.893, 11.458], [4.166, 2.169, 8.206], [9.5, 1.849, 13.762], [9.373, 4.705, 7.848], [9.101, 0.584, 14.619], [2.577, 6.245, 18.91], [5.278, 4.641, 13.936], [4.89, 8.663, 6.466], [3.069, 5.177, 10.949], [1.849, 1.013, 14.214], [6.274, 5.773, 10.126], [8.24, 7.376, 10.721], [8.823, 1.989, 12.253], [3.679, 10.112, 8.305], [10.27, 10.38, 7.322], [7.452, 0.109, 9.427], [9.988, 9.17, 8.336], [6.169, 7.696, 6.922], [6.127, 0.39, 8.487], [6.713, 7.321, 10.069], [3.662, 3.759, 11.437], [9.416, 6.224, 5.565], [9.2, 7.764, 6.059], [9.871, 3.309, 10.256], [2.631, 2.485, 11.246], [7.85, 9.008, 12.728], [0.877, 5.137, 12.274], [1.128, 8.881, 10.559], [8.571, 9.499, 9.013], [10.389, 3.931, 8.861], [5.803, 8.141, 11.146], [8.371, 1.431, 9.516], [7.4, 3.534, 10.656], [1.666, 7.378, 10.933], [5.404, 9.723, 13.248], [9.216, 4.729, 6.218], [3.746, 9.859, 6.685], [6.428, 7.874, 8.546], [5.076, 3.48, 6.056], [2.205, 9.547, 6.144], [0.645, 10.102, 5.988], [0.906, 2.618, 6.319], [0.977, 9.071, 8.956], [0.717, 1.18, 5.517], [4.921, 3.527, 10.456], [3.995, 2.358, 6.585], [5.842, 6.102, 6.624], [2.51, 2.918, 6.193], [4.596, 0.791, 8.968], [4.339, 0.744, 10.562], [0.59, 2.769, 7.939], [10.373, 3.712, 5.642], [2.097, 10.079, 11.077], [10.183, 8.895, 5.293], [0.63, 1.938, 13.534], [6.87, 10.45, 10.923], [4.1, 3.821, 13.037], [9.747, 4.622, 22.884], [9.113, 3.236, 14.605], [8.122, 4.778, 19.325], [2.197, 3.418, 19.474], [0.998, 0.487, 23.177], [6.247, 8.395, 24.274], [2.743, 3.148, 24.277], [6.247, 9.869, 22.885], [4.706, 2.963, 20.104], [9.506, 1.949, 20.56], [6.247, 1.896, 22.692], [0.962, 1.003, 20.865], [6.231, 0.576, 18.906], [4.495, 1.852, 24.65], [0.997, 1.857, 24.65], [4.526, 0.63, 21.137], [6.181, 1.734, 20.583], [9.747, 3.15, 24.277], [2.748, 9.872, 22.891], [9.787, 7.456, 20.543], [6.244, 3.147, 24.276], [8.326, 9.53, 16.895], [0.997, 7.105, 24.65], [9.75, 8.4, 24.278], [4.588, 9.811, 18.59], [2.747, 1.899, 22.691], [5.05, 6.198, 13.829], [4.497, 0.485, 23.176], [4.495, 5.733, 23.17], [8.027, 9.724, 18.913], [6.25, 7.145, 22.688], [4.48, 6.092, 21.061], [7.993, 1.852, 24.648], [10.125, 9.77, 15.922], [6.434, 5.843, 18.959], [0.955, 10.111, 19.124], [7.998, 7.102, 24.643], [0.996, 5.738, 23.174], [6.178, 7.243, 20.397], [0.993, 4.299, 24.703], [7.674, 3.12, 20.392], [9.668, 6.1, 19.019], [7.993, 5.776, 15.369], [4.495, 4.293, 24.698], [0.938, 4.892, 19.174], [9.934, 3.578, 19.464], [9.753, 1.901, 22.693], [2.748, 8.397, 24.276], [4.414, 8.488, 20.21], [4.715, 9.764, 16.652], [2.38, 8.664, 18.268], [7.961, 0.638, 21.078], [7.995, 4.294, 24.699], [8.024, 5.915, 21.046], [9.749, 9.872, 22.89], [7.946, 8.416, 20.553], [9.526, 0.722, 19.064], [6.246, 4.619, 22.884], [2.804, 7.362, 20.584], [9.888, 8.753, 18.962], [4.498, 7.1, 24.643], [2.746, 7.149, 22.69], [9.758, 7.151, 22.691], [5.401, 4.107, 15.549], [7.996, 5.734, 23.172], [0.976, 5.94, 20.993], [2.744, 4.621, 22.888], [7.997, 0.483, 23.177], [4.499, 9.542, 24.701], [7.996, 9.544, 24.702], [0.999, 9.547, 24.707], [2.967, 1.915, 20.521], [3.265, 8.097, 13.485], [8.787, 5.159, 12.463], [1.544, 4.333, 14.733], [1.29, 10.053, 14.542], [7.544, 4.101, 15.549], [0.411, 7.909, 16.186], [1.134, 5.303, 17.151], [1.84, 7.18, 17.122], [7.59, 3.837, 17.378], [2.932, 0.556, 19.053], [6.727, 3.966, 13.575], [6.306, 8.495, 18.598], [1.138, 8.576, 20.701], [6.475, 7.935, 16.004], [3.105, 6.906, 15.865], [0.67, 0.154, 17.208], [2.589, 1.979, 15.248], [4.407, 4.492, 18.195], [5.042, 1.147, 15.072]]}, "structure_after_r2SCAN": {"cell_angstrom": [10.5, 10.5, 30.0], "elements": "Si Si Si O O Si O Si O O O O O Si O Si O Si O O O Si O O Si O O O O O Si Si Si O Si Si O Si O O O O Si O Si O O O O O Si Si O O O Si Si O O O Si O O Si O O O O O O O O O O Hf O Hf Hf Hf O O Hf O O O O O O Hf Hf O Hf Hf O O Hf Hf O O Hf Hf Hf O O O Hf O Hf O Hf Hf O O O O O Hf O O Hf O O O O O O O O O O Hf O O O O O Hf O O Hf O O O Hf Ba Ba Ba O Nb O O Nb O O O O O Ba O O O Ba Ba", "tags": "0111111110000101010111011111001000110011111001111100000000010000100101112111222211211221122121221212212121112212111211221111212112112221212222211111111111111111111", "positions_angstrom": [[6.223, 4.49, 6.662], [6.224, 4.214, 9.775], [8.605, 2.446, 10.621], [3.078, 0.722, 13.02], [10.142, 9.088, 11.191], [1.539, 5.688, 10.83], [0.821, 5.166, 9.444], [8.988, 8.205, 11.948], [9.639, 7.357, 13.094], [4.187, 0.811, 6.011], [7.568, 8.087, 6.113], [6.368, 3.982, 8.19], [7.666, 4.291, 5.914], [6.346, 9.414, 12.0], [9.73, 7.758, 7.594], [2.974, 0.864, 11.423], [4.166, 2.169, 8.206], [9.482, 1.591, 13.574], [9.373, 4.705, 7.848], [9.034, 0.258, 14.272], [2.242, 5.688, 18.462], [5.261, 4.512, 13.716], [4.89, 8.663, 6.466], [3.069, 5.117, 10.75], [1.809, 0.741, 14.144], [6.172, 5.778, 10.112], [8.205, 7.304, 10.718], [8.832, 1.843, 12.081], [3.679, 10.112, 8.305], [10.27, 10.38, 7.322], [7.46, 0.132, 9.401], [9.988, 9.17, 8.336], [6.169, 7.696, 6.922], [6.127, 0.39, 8.487], [6.676, 7.302, 10.062], [3.632, 3.705, 11.279], [9.416, 6.224, 5.565], [9.2, 7.764, 6.059], [9.929, 3.273, 10.245], [2.595, 2.44, 11.115], [7.758, 8.971, 12.65], [0.911, 5.152, 12.184], [1.119, 8.86, 10.555], [8.571, 9.499, 9.013], [10.389, 3.931, 8.861], [5.759, 8.193, 11.054], [8.341, 1.482, 9.381], [7.482, 3.611, 10.594], [1.697, 7.366, 10.879], [5.327, 9.741, 13.152], [9.216, 4.729, 6.218], [3.746, 9.859, 6.685], [6.428, 7.874, 8.546], [5.076, 3.48, 6.056], [2.205, 9.547, 6.144], [0.645, 10.102, 5.988], [0.906, 2.618, 6.319], [0.977, 9.071, 8.956], [0.717, 1.18, 5.517], [4.968, 3.452, 10.416], [3.995, 2.358, 6.585], [5.842, 6.102, 6.624], [2.51, 2.918, 6.193], [4.596, 0.791, 8.968], [4.341, 0.708, 10.554], [0.59, 2.769, 7.939], [10.373, 3.712, 5.642], [2.052, 10.086, 11.04], [10.183, 8.895, 5.293], [0.616, 1.692, 13.431], [6.889, 10.506, 10.899], [4.013, 3.781, 12.877], [9.391, 4.055, 22.344], [9.041, 2.921, 14.436], [7.788, 4.245, 18.855], [1.841, 2.882, 18.953], [0.642, -0.08, 22.637], [5.891, 7.828, 23.734], [2.387, 2.582, 23.736], [5.891, 9.302, 22.344], [4.348, 2.442, 19.629], [9.148, 1.423, 20.045], [5.891, 1.33, 22.151], [0.611, 0.467, 20.353], [5.828, 0.152, 18.268], [4.139, 1.285, 24.109], [0.641, 1.29, 24.109], [4.191, 0.068, 20.569], [5.826, 1.204, 20.034], [9.391, 2.584, 23.736], [2.392, 9.305, 22.35], [9.454, 6.918, 20.039], [5.888, 2.58, 23.736], [8.072, 9.04, 16.415], [0.641, 6.538, 24.11], [9.394, 7.833, 23.738], [4.211, 9.277, 18.169], [2.391, 1.332, 22.15], [5.186, 6.085, 13.579], [4.141, -0.082, 22.636], [4.139, 5.166, 22.629], [7.734, 9.239, 18.473], [5.894, 6.578, 22.147], [4.149, 5.54, 20.502], [7.637, 1.285, 24.107], [9.861, 9.236, 15.413], [6.159, 5.396, 18.395], [0.615, 9.595, 18.656], [7.642, 6.535, 24.103], [0.64, 5.171, 22.633], [5.857, 6.722, 19.912], [0.637, 3.732, 24.162], [7.332, 2.583, 19.923], [9.318, 5.568, 18.512], [8.036, 5.384, 15.322], [4.14, 3.726, 24.157], [0.583, 4.355, 18.688], [9.589, 3.056, 18.994], [9.397, 1.334, 22.152], [2.392, 7.83, 23.736], [4.092, 7.965, 19.785], [4.3, 9.13, 16.207], [2.119, 8.107, 17.927], [7.592, 0.058, 20.479], [7.639, 3.728, 24.158], [7.65, 5.375, 20.535], [9.393, 9.305, 22.349], [7.637, 7.883, 20.077], [9.217, 0.227, 18.533], [5.89, 4.052, 22.344], [2.46, 6.861, 20.084], [9.548, 8.232, 18.475], [4.142, 6.533, 24.102], [2.39, 6.582, 22.149], [9.402, 6.584, 22.15], [5.303, 3.948, 15.288], [7.64, 5.167, 22.631], [0.622, 5.394, 20.478], [2.388, 4.054, 22.347], [7.641, -0.084, 22.636], [4.143, 8.975, 24.161], [7.64, 8.977, 24.162], [0.643, 8.98, 24.166], [2.615, 1.398, 20.009], [3.233, 8.037, 13.554], [8.864, 5.116, 12.535], [1.635, 3.978, 14.464], [1.256, 9.746, 14.224], [7.438, 3.738, 15.291], [0.303, 7.435, 15.683], [0.804, 4.84, 16.688], [1.603, 6.65, 16.717], [7.266, 3.175, 17.039], [2.571, 0.049, 18.544], [6.688, 3.79, 13.341], [5.98, 8.064, 18.207], [0.776, 8.048, 20.232], [6.243, 7.308, 15.777], [2.951, 6.281, 15.561], [0.38, -0.428, 16.74], [2.507, 1.612, 15.284], [4.082, 4.036, 17.797], [5.05, 0.784, 15.213]]}, "run_times": ["melt and quench of 2 cells with the learned potential PET-MAD, 64 runs (163 atoms): 2,901 to 10,385 s each on 4 vCPUs (AMD EPYC, Intel Xeon).", "r²SCAN relaxation, 127 runs (163 atoms): 127 to 1,508 s each on 16 vCPUs (AMD EPYC, Intel Xeon).", "HSE06 single point, 4 runs (163 atoms): 476 to 915 s each on 16 vCPUs (AMD EPYC, Intel Xeon)."]}